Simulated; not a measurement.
{"material": "amorphous Zn₀.₆Al₀.₄O₁.₂ on Si₃Ge", "family": "amorphous insulators on silicon, germanium and other cubic channels", "design": {"channel": "Si3Ge", "host": "Zn", "guest": "Al", "share": 0.4, "nitrogen": 0}, "what": "band alignment of amorphous Zn₀.₆Al₀.₄O₁.₂ and Si₃Ge(001), as the mean of 10 stacks", "method": "A stack is periodic, with two abrupt interfaces on Si₃Ge(001), and has no native oxide, interlayer, hydrogen or fixed charge. The insulator has just enough extra anions to take the electrons of the faces' cut bonds. The channel is an unstrained, ordered cell of eight atoms, and not a random alloy. The insulator was melted and quenched between the faces by the learned potential PET-MAD, with every mass set to 25 u, under restraints that keep the channel whole, its back bonds free of anions, the anions apart and the film unpolarised. Then r²SCAN relaxed it for up to about eight steps at one k-point, with the channel's inner planes held, and lined up the two sides by the potentials at their atoms. The insulator's edges are medians over 6 cells of the glass alone, which PET-MAD quenched and r²SCAN relaxed. They are from PBE0 with 1/ε∞ of exact exchange, in one snapshot of PET-MAD's zero-point and 300 K vibrations. The channel's edges are HSE06's at r²SCAN's lattice, with the valence edge raised as spin–orbit coupling raises r²SCAN's. The code is our DFT code, but for the channel's lattice and spin–orbit shift and the glass's ε∞, which are VASP's. The optical permittivity is from r²SCAN in VASP.", "check_against_measurements": {"summary": "This method failed its check, against internal photoemission from one group on 12 channels and photoemission from seven groups on silicon. Between channels, a change in the insulator's conduction edge over the channel's valence edge was 0.68 eV off (root mean square), where 0.5 was allowed and predicting no change gives 0.70. A change of insulator was 0.69 eV off for electrons, against 0.64, and 0.87 for holes, against 0.92. Without silica, both were about twice as far off as predicting no change. Against internal photoemission, the conduction edges of insulators other than silica lay 0.5 eV too low on silicon, on average, and 0.5 eV too high on germanium. Barriers for holes were 0.7 eV too high on average, and Al₂O₃'s and HfO₂'s on silicon 0.9 to 2.3 eV too high. Nine of the alloy channels weren't compared, SiGe among them. The channel's gap, which the barrier for electrons subtracts, is unchecked, as are the density, the permittivity and the bonds.", "properties": {}}, "caveats": ["The potential feels no long-range field, and it sets where the ions near the interface end up, and so the interface's dipole. Melting eight pairs again in r²SCAN moved their mean barriers by up to 0.7 eV, and the standard errors leave that out.", "A stack has a gap if r²SCAN gives it over 0.3 eV at its one k-point. The others are averaged in, and the mean is unsound if they are the majority.", "By our own rule, a cell is partly crystallised if its cations' strongest Bragg peak is over half a perfect crystal's. Glassy ones have 0.15 to 0.4 of it, and some lie between.", "The hybrid's gaps of these glasses can miss those of real films by about 2 eV either way. Silica's is 9.9 eV against a measured 8.9 (Afanas'ev and Stesmans, 2000)."], "percent_of_stacks_with_a_gap": 50.0, "channel_gap_ev": 0.915, "values": {"electron_barrier_ev": -0.019, "hole_barrier_ev": 3.842, "insulator_gap_ev": 4.737, "density_g_cm3": 4.02, "optical_permittivity": 3.1}, "standard_errors_of_sampling": {"electron_barrier_ev": 0.111, "hole_barrier_ev": 0.13, "insulator_gap_ev": 0.092, "density_g_cm3": 0.084, "optical_permittivity": 0.058}, "standard_deviation_between_stacks_ev": 0.34, "with_the_glass_edges_from": {"r2scan": {"electron_barrier_ev": -0.796, "hole_barrier_ev": 2.217}, "hse06": {"electron_barrier_ev": -0.444, "hole_barrier_ev": 3.087}, "dielectric_dependent_pbe0_at_rest": {"electron_barrier_ev": 0.12, "hole_barrier_ev": 3.996}}, "partly_crystallised_but_counted_with_the_rest": {"stacks": "0 of 10", "cells_of_the_glass": "0 of 6"}, "definitions": "The barrier for holes is the channel's valence edge less the insulator's, and that for electrons is the insulator's conduction edge less the channel's. By our own rule, the glass's valence edge passes over one filled level for every 20 anions, which in oxides usually puts it 0.2 to 0.7 eV under the highest, and with nitrogen can put it further. Its conduction edge passes over up to as many empty levels that are spread over fewer than ten atoms.", "run_times": ["r²SCAN and HSE06 on the channel's crystal in our DFT code (8 atoms): 120 s on 16 vCPUs (Intel Xeon).", "melt, quench and vibrations of the glass with PET-MAD, 6 runs (132 atoms): 1,769 to 4,527 s each on 4 vCPUs (AMD EPYC, Intel Xeon).", "r²SCAN relaxation of the glass in our DFT code, 6 runs (132 atoms): 262 to 813 s each on 16 vCPUs (Intel Xeon).", "levels of the glass in our DFT code, once with HSE06 and twice with dielectric-dependent PBE0, 6 runs (132 atoms): 365 to 1,210 s each on 16 vCPUs (AMD EPYC, Intel Xeon).", "melt and quench of the insulator on the channel with PET-MAD, 10 runs (258 atoms): 641 to 1,588 s each on 16 vCPUs (AMD EPYC, Intel Xeon).", "r²SCAN relaxation of the stack in our DFT code, 10 runs (258 atoms): 166 to 544 s each on 16 vCPUs (AMD EPYC, Intel Xeon)."]}